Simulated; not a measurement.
{"material": "amorphous SiO₂/largely crystalline HfO₂ with an oxide layer of 50% La and 50% Pm", "family": "dipole layers between amorphous silica and largely crystalline hafnia", "design": {"dopant": "La", "codopant": "Pm", "share": 50}, "added_cations_1e14_per_cm2": {"La": 3.63, "Pm": 3.63}, "method": "Learned potentials made this structure. NEP89 quenched the two films, and PET-MAD relaxed them, and then, with every mass set to 25 u, melted the middle of the stack at 5000 K, held it at 3200 K for 4.5 ps, cooled it to 1400 K in 9 ps and then to 100 K, and relaxed it. r²SCAN in our DFT code at 500 eV (PAW, Γ point, dipole correction) then relaxed it for up to 12 steps, towards 0.12 eV/Å. Atoms tagged 0 stayed where the potentials put them, and those tagged 2 moved as one body. The undoped stacks' and crystalline oxides' values were calculated beforehand in our DFT code, with the same PAW files. A threshold shift is the vacuum step of a blank, which is the same stack with a layer of HfO₂, less this stack's. The learned potential is poor for open 4f shells, so it melted La in place of Pm, and only the DFT relaxation tells the two apart. There Pm is trivalent, with its 4f electrons held in the core, so their levels are left out of the gap.", "check_against_measurements": "This method missed its check: for six elements, differences between mean shifts were 0.32 V off, where 0.25 was allowed and predicting no change gives 0.44. That supports a large change's direction, and not its size. The other quantities are unchecked. No measured shift was compared for Pm.", "limits": "There is no silicon channel, gate metal or fixed charge, and the layer was put at the interface by hand. The potentials have no explicit long-range electrostatics. PET-MAD's energies favour large dipoles more than r²SCAN's do, so it probably exaggerates differences between layers. The slab's free faces can set its gap. The melt's height is fixed by an assumed volume for each oxide, which the added thickness mostly repeats.", "note": "This is one small glass. Its step scatters from glass to glass by 0.6 to 1.2 V, depending on the layer, so only the mean of many is a prediction. A state's shares are as our DFT code divides it among the atoms, and another division would give other shares.", "caution": "Some of these results are doubtful; see the notes after them.", "zero_of_the_shifts": "The blank only adds HfO₂ to HfO₂, which should shift nothing, yet its vacuum step lies 0.26 ± 0.05 V from that of the stack with no layer, for an unknown cause. So the zero of these shifts is unsure by about that much, and those from the blank were mostly more negative than the measured ones.", "threshold_shift_of_all_cells_V": {"mean": -0.675, "standard_error": 0.064, "cells": 128, "mean_from_the_stack_with_no_layer": -0.411}, "r2SCAN": {"vacuum_step_hafnia_less_silica_eV": -2.575, "slab_gap_eV": 3.943, "highest_filled_state_shares": {"Si": 0.03, "O": 0.95, "Hf": 0.0, "Pm": 0.0, "La": 0.02}, "lowest_empty_state_shares": {"Si": 0.0, "O": 0.4, "Hf": 0.6, "Pm": 0.0, "La": 0.0}, "threshold_shift_V": 0.27, "largest_force_left_eV_per_angstrom": 0.151, "dopants": {"La": {"effective_coordination_number": 5.12, "oxygen_bond_angstrom": 2.417, "share_of_its_oxygens_on_Si": 0.68, "share_of_its_oxygens_on_Hf": 0.26}, "Pm": {"effective_coordination_number": 5.76, "oxygen_bond_angstrom": 2.387, "share_of_its_oxygens_on_Si": 0.52, "share_of_its_oxygens_on_Hf": 0.48}}, "Si_O_Si_bridges": 39, "oxygens_on_one_Si": 18, "O_O_bonds": 0}, "structure_from_the_learned_potentials": {"cell_angstrom": [10.5, 10.5, 30.0], "elements": "Si O Si Si Si O O Si O O Si O O O O O Si O Si O O O O Si O Si Si O O O O Si O O O Si Si Si O O O Si Si Si Si O Si O O O O O O Si O O Si O O O O O O O O O Si O O Si O O Hf Hf O O O O Hf O Hf O O O O O O O Hf O O O O Hf Hf O O O Hf Hf O O Hf Hf O O O Hf O O O O O O O Hf Hf O Hf O O O O O O O O Hf O Hf O Hf Hf O O Hf O Hf O Hf O Hf Hf O O Pm O La La O Pm La O O O Pm La O O O O Pm O O", "tags": "00010100000110000111010101100011010000111011011010101100001101001110101121222121112211121121222212212221221122112221221111221112121121122122111111111111111111111111", "positions_angstrom": [[4.517, 4.554, 6.432], [3.075, 4.313, 7.125], [4.161, 9.939, 6.449], [6.651, 8.061, 12.15], [8.043, 7.101, 6.515], [4.311, 0.751, 10.445], [4.951, 3.144, 5.775], [3.866, 0.668, 8.93], [1.1, 3.578, 8.792], [8.564, 9.489, 8.88], [5.426, 1.963, 6.792], [9.275, 9.952, 11.434], [0.118, 1.657, 11.605], [9.339, 2.092, 8.52], [1.422, 2.11, 6.685], [8.844, 5.83, 5.918], [1.598, 0.598, 7.265], [8.993, 5.184, 19.135], [8.3, 3.111, 17.248], [7.563, 8.085, 10.82], [9.036, 8.365, 6.577], [3.068, 0.028, 13.234], [6.899, 2.22, 7.358], [8.858, 7.306, 14.043], [2.257, 0.732, 8.744], [5.424, 5.353, 11.37], [8.924, 8.828, 10.327], [7.51, 6.721, 8.012], [4.508, 1.939, 8.146], [8.569, 0.456, 6.623], [1.765, 3.6, 12.245], [0.586, 7.414, 11.721], [5.689, 4.797, 7.539], [6.164, 4.025, 11.87], [2.621, 10.382, 6.23], [6.006, 6.187, 8.311], [9.541, 4.578, 6.634], [8.461, 1.982, 7.139], [5.502, 9.16, 12.224], [5.732, 5.905, 9.875], [10.198, 7.818, 10.387], [9.264, 9.726, 7.413], [1.788, 10.407, 14.216], [2.366, 5.117, 12.323], [1.624, 3.633, 7.239], [1.782, 8.368, 12.132], [9.7, 0.626, 12.431], [5.227, 0.574, 5.977], [5.888, 6.617, 12.353], [0.638, 4.596, 6.374], [2.116, 1.039, 15.359], [5.017, 7.252, 7.59], [8.208, 2.357, 15.831], [5.972, 5.364, 17.607], [9.304, 4.631, 8.267], [4.519, 5.859, 5.441], [5.155, 7.275, 5.964], [0.322, 10.137, 7.458], [7.64, 8.246, 13.447], [0.242, 0.227, 13.667], [6.736, 7.377, 5.58], [9.998, 7.228, 12.928], [4.384, 8.617, 5.542], [4.37, 9.854, 8.088], [1.244, 5.937, 11.492], [9.855, 3.83, 10.717], [0.18, 3.23, 12.0], [8.979, 3.137, 6.117], [2.571, 5.694, 13.85], [10.008, 3.449, 9.152], [1.8, 5.212, 18.723], [8.35, 5.84, 14.515], [3.663, 2.968, 23.039], [0.193, 4.053, 19.24], [8.906, 1.557, 22.554], [3.665, 1.596, 24.513], [1.916, 4.086, 22.737], [3.612, 8.039, 20.904], [0.164, 2.972, 23.034], [7.082, 9.528, 17.27], [5.318, 6.875, 20.414], [0.247, 7.903, 20.885], [5.411, 1.558, 22.553], [3.661, 6.856, 24.484], [0.043, 2.468, 20.681], [9.176, 10.256, 19.622], [7.273, 7.73, 20.767], [1.918, 9.343, 22.725], [5.396, 1.728, 20.384], [5.533, 9.627, 15.044], [7.163, 4.416, 24.558], [0.337, 5.354, 20.777], [3.66, 4.414, 24.559], [0.166, 8.226, 23.005], [5.411, 5.564, 24.123], [8.912, 4.083, 22.742], [6.759, 0.282, 20.145], [3.669, 9.652, 24.543], [8.916, 0.302, 24.131], [1.915, 6.682, 20.338], [5.411, 4.084, 22.747], [0.165, 4.416, 24.552], [7.166, 8.223, 23.009], [3.421, 9.359, 19.213], [0.162, 6.856, 24.477], [5.409, 6.811, 22.531], [5.349, 8.318, 18.978], [5.268, 8.567, 16.639], [5.42, 9.341, 22.728], [1.915, 6.816, 22.527], [1.928, 2.751, 18.877], [3.826, 0.374, 20.51], [7.16, 1.598, 24.515], [0.167, 9.654, 24.543], [0.165, 1.597, 24.504], [7.57, 9.182, 19.133], [3.667, 8.224, 23.007], [7.16, 6.856, 24.486], [8.619, 1.443, 20.393], [4.415, 4.921, 17.286], [7.078, 2.747, 20.963], [10.025, 0.363, 16.396], [8.907, 6.812, 22.528], [7.17, 9.653, 24.548], [4.845, 2.496, 18.585], [3.624, 2.892, 20.874], [2.174, 7.863, 18.723], [1.915, 5.564, 24.116], [6.0, 5.405, 19.231], [7.16, 2.97, 23.04], [9.031, 7.776, 18.665], [3.534, 4.06, 19.056], [8.913, 5.564, 24.118], [0.871, 6.443, 16.37], [1.673, 10.459, 19.154], [5.418, 0.302, 24.132], [1.919, 1.56, 22.552], [9.2, 6.704, 20.425], [8.916, 9.341, 22.726], [1.919, 0.302, 24.129], [3.698, 5.565, 20.41], [2.019, 1.435, 20.383], [2.587, 5.673, 15.931], [3.919, 7.252, 15.806], [8.333, 1.17, 13.139], [4.161, 1.855, 16.186], [1.81, 8.989, 14.968], [7.482, 3.594, 13.742], [0.672, 9.093, 17.074], [9.83, 3.812, 17.209], [0.368, 2.485, 15.462], [3.614, 8.136, 13.489], [7.122, 4.27, 17.103], [3.806, 5.242, 11.592], [9.243, 8.162, 15.395], [8.034, 10.356, 15.276], [5.048, 0.949, 12.461], [5.513, 2.298, 14.451], [8.37, 2.315, 18.619], [3.98, 9.974, 17.393], [2.411, 3.67, 16.025], [9.032, 6.21, 16.853], [9.918, 3.496, 13.398], [6.458, 6.741, 16.934]]}, "structure_after_r2SCAN": {"cell_angstrom": [10.5, 10.5, 30.0], "elements": "Si O Si Si Si O O Si O O Si O O O O O Si O Si O O O O Si O Si Si O O O O Si O O O Si Si Si O O O Si Si Si Si O Si O O O O O O Si O O Si O O O O O O O O O Si O O Si O O Hf Hf O O O O Hf O Hf O O O O O O O Hf O O O O Hf Hf O O O Hf Hf O O Hf Hf O O O Hf O O O O O O O Hf Hf O Hf O O O O O O O O Hf O Hf O Hf Hf O O Hf O Hf O Hf O Hf Hf O O Pm O La La O Pm La O O O Pm La O O O O Pm O O", "tags": "00010100000110000111010101100011010000111011011010101100001101001110101121222121112211121121222212212221221122112221221111221112121121122122111111111111111111111111", "positions_angstrom": [[4.517, 4.554, 6.432], [3.075, 4.313, 7.125], [4.161, 9.939, 6.449], [6.59, 7.947, 12.04], [8.043, 7.101, 6.515], [4.337, 0.76, 10.428], [4.951, 3.144, 5.775], [3.866, 0.668, 8.93], [1.1, 3.578, 8.792], [8.564, 9.489, 8.88], [5.426, 1.963, 6.792], [9.25, 9.756, 11.427], [-0.088, 1.579, 11.434], [9.339, 2.092, 8.52], [1.422, 2.11, 6.685], [8.844, 5.83, 5.918], [1.598, 0.598, 7.265], [8.782, 5.199, 18.782], [8.179, 3.14, 17.02], [7.523, 7.939, 10.73], [9.036, 8.365, 6.577], [3.033, -0.006, 12.994], [6.899, 2.22, 7.358], [8.808, 7.268, 13.9], [2.257, 0.732, 8.744], [5.375, 5.259, 11.317], [8.883, 8.7, 10.258], [7.51, 6.721, 8.012], [4.508, 1.939, 8.146], [8.569, 0.456, 6.623], [1.689, 3.454, 12.128], [0.523, 7.298, 11.562], [5.689, 4.797, 7.539], [6.134, 3.939, 11.804], [2.621, 10.382, 6.23], [6.006, 6.187, 8.311], [9.541, 4.578, 6.634], [8.461, 1.982, 7.139], [5.445, 9.044, 12.045], [5.705, 5.88, 9.862], [10.132, 7.664, 10.232], [9.264, 9.726, 7.413], [1.778, 10.458, 13.995], [2.3, 4.964, 12.192], [1.624, 3.633, 7.239], [1.694, 8.298, 11.918], [9.595, 0.522, 12.33], [5.227, 0.574, 5.977], [5.816, 6.515, 12.324], [0.638, 4.596, 6.374], [2.102, 1.151, 15.078], [5.017, 7.252, 7.59], [8.049, 2.184, 15.743], [5.904, 5.427, 17.393], [9.304, 4.631, 8.267], [4.519, 5.859, 5.441], [5.155, 7.275, 5.964], [0.322, 10.137, 7.458], [7.563, 8.195, 13.342], [0.206, 0.253, 13.53], [6.736, 7.377, 5.58], [9.952, 7.16, 12.797], [4.384, 8.617, 5.542], [4.37, 9.854, 8.088], [1.207, 5.829, 11.382], [9.808, 3.834, 10.718], [0.095, 3.108, 11.952], [8.979, 3.137, 6.117], [2.483, 5.495, 13.735], [10.008, 3.449, 9.152], [1.418, 5.126, 18.495], [8.316, 5.803, 14.392], [3.371, 2.871, 22.757], [-0.153, 3.936, 19.031], [8.614, 1.46, 22.271], [3.373, 1.498, 24.231], [1.624, 3.988, 22.454], [3.341, 7.929, 20.638], [-0.128, 2.874, 22.752], [6.905, 9.561, 17.028], [5.064, 6.769, 20.118], [-0.009, 7.807, 20.599], [5.12, 1.46, 22.271], [3.369, 6.758, 24.202], [-0.223, 2.381, 20.518], [8.908, 10.199, 19.492], [7.015, 7.738, 20.529], [1.626, 9.245, 22.443], [5.079, 1.712, 20.075], [5.376, 9.738, 14.843], [6.872, 4.319, 24.275], [0.012, 5.253, 20.554], [3.368, 4.316, 24.277], [-0.125, 8.128, 22.723], [5.12, 5.466, 23.841], [8.62, 3.986, 22.46], [6.474, 0.32, 19.726], [3.378, 9.554, 24.261], [8.625, 0.204, 23.849], [1.666, 6.536, 20.045], [5.12, 3.986, 22.465], [-0.126, 4.319, 24.27], [6.874, 8.125, 22.727], [3.207, 9.268, 18.977], [-0.129, 6.758, 24.195], [5.117, 6.713, 22.249], [5.119, 8.237, 18.694], [5.129, 8.566, 16.381], [5.129, 9.243, 22.446], [1.624, 6.718, 22.245], [1.488, 2.596, 18.568], [3.58, 0.302, 20.242], [6.869, 1.5, 24.232], [-0.124, 9.556, 24.261], [-0.126, 1.5, 24.222], [7.339, 9.133, 18.892], [3.376, 8.126, 22.724], [6.869, 6.759, 24.203], [8.334, 1.402, 20.16], [4.33, 5.091, 17.137], [6.772, 2.705, 20.685], [9.942, 0.329, 16.196], [8.616, 6.715, 22.246], [6.878, 9.555, 24.266], [4.572, 2.407, 18.22], [3.278, 2.817, 20.513], [1.972, 7.756, 18.464], [1.623, 5.466, 23.834], [6.076, 5.496, 19.001], [6.869, 2.872, 22.758], [8.8, 7.76, 18.384], [3.131, 3.913, 18.476], [8.621, 5.466, 23.836], [0.775, 6.427, 16.128], [1.455, 10.333, 18.895], [5.127, 0.204, 23.85], [1.628, 1.462, 22.269], [8.926, 6.656, 20.134], [8.624, 9.243, 22.444], [1.627, 0.204, 23.847], [3.506, 5.466, 19.88], [1.725, 1.346, 20.099], [2.512, 5.659, 15.754], [3.794, 7.25, 15.549], [8.207, 0.997, 13.059], [4.131, 1.603, 15.995], [1.792, 9.048, 14.764], [7.386, 3.57, 13.707], [0.602, 8.964, 16.79], [9.667, 3.87, 16.834], [0.23, 2.315, 15.425], [3.509, 8.092, 13.221], [6.984, 4.265, 16.823], [3.756, 5.118, 11.498], [9.168, 8.151, 15.245], [7.979, 10.282, 15.14], [5.139, 0.862, 12.414], [5.475, 2.286, 14.358], [8.441, 2.484, 18.466], [3.794, 9.926, 17.155], [2.473, 3.66, 16.309], [8.942, 6.184, 16.645], [9.896, 3.293, 13.404], [6.405, 6.771, 16.652]]}, "notes_on_the_results": {"known_limit": "Where our DFT code holds a lanthanide's 4f shell in the core, it uses pslibrary's PAW files with an added f projector. That projector was set by agreement with VASP, so a repeat in VASP isn't wholly independent. "}, "run_times": ["melt and quench of 2 cells with the learned potential PET-MAD, 64 runs (164 atoms): 2,078 to 4,706 s each on 4 vCPUs (AMD EPYC, Intel Xeon).", "r²SCAN relaxation in our DFT code, 128 runs (164 atoms): 149 to 1,070 s each on 16 vCPUs (AMD EPYC, Intel Xeon).", "HSE06 single point in our DFT code, 4 runs (164 atoms): 526 to 915 s each on 16 vCPUs (AMD EPYC, Intel Xeon)."]}